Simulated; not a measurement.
{"formula": "MgSi", "space_group": "Cmcm", "property": "relaxed structure and formation energy", "method": {"name": "r²SCAN", "program": "dft", "known_error": "On alloys and other crystals with few anions or none in our tests, it missed measured formation enthalpies by 0.05 eV per atom and volumes by 1.5% on average. Its competing phases and elements may have used any of our builds. Put on one zero, their energies agreed within 0.13 meV per atom in nine of ten, but about one magnetic run in fifty ended in another state."}, "notes": ["A learned potential took the relaxation's first steps, and DFT finished it. No distortion of lower symmetry was looked for, except any that an order of spins or orbitals brings, so the crystal may be unstable against one.", "The hull is built from a list of measured and predicted phases of these elements, in the same method. Most of those were relaxed by a learned potential and then loosely by DFT, which in a few left the potential's cell as it was.", "The states at the Fermi level are averaged over about 0.1 eV.", "A label such as Mg1 counts that element's sites, in the structure's order.", "The formation energy is relative to hcp Mg and diamond Si."], "caution": "Some of these results are doubtful; see the notes after them.", "structure": {"cell": {"a": 4.326, "b": 11.751, "c": 5.864}, "sites": [["Mg", "4c", 0, 0.0573, 0.25], ["Mg", "4c", 0, 0.7786, 0.25], ["Si", "8f", 0, 0.4008, 0.0478]], "relaxed_in": "r²SCAN", "before_relaxation": {"source": "a calculated one from the Alexandria database", "space_group": "Cmcm", "cell": {"a": 4.342, "b": 11.838, "c": 5.878}, "sites": [["Mg", "4c", 0, 0.0605, 0.25], ["Mg", "4c", 0, 0.7793, 0.25], ["Si", "8f", 0, 0.4009, 0.046]]}}, "values": {"formation_energy_eV_per_atom": 0.004, "energy_above_hull_meV_per_atom": 157, "cohesive_energy_eV_per_atom": 3.19, "band_gap_eV": 0.0, "states_at_fermi_level_per_eV_per_atom": 0.28, "unenhanced_sommerfeld_coefficient_mJ_per_K2_per_mol_of_atoms": 0.66, "density_g_per_cm3": 2.33, "volume_Å3_per_atom": 18.63, "magnetic_order": "none", "dimensions_of_bonding": 3, "is_polar": false, "nearest_neighbours_Å": {"Si–Si": 2.37, "Mg–Si": 2.74}, "neighbours": {"Mg1": "8 Si (4 at 2.82 and 4 at 3.08 Å) and 7 Mg at 3.23 to 3.51 Å", "Mg2": "6 Si (2 at 2.74 and 4 at 2.85 Å) and 5 Mg (1 at 3.28, 2 at 3.38 and 2 at 3.51 Å)", "Si": "2 Si at 2.37 and 2.40 Å (104° apart) and 7 Mg at 2.74 to 3.08 Å"}, "lowest_mixture_of_other_formulas": [{"formula": "Mg2Si", "space_group": "Fm-3m", "share_of_atoms": 0.75, "formation_energy_eV_per_atom": -0.204, "structure_is_from": "the Materials Project"}, {"formula": "Si", "share_of_atoms": 0.25}], "energy_above_that_mixture_meV_per_atom": 157}, "notes_on_the_results": {"notes": ["In a separate calculation of its elastic constants at 0 K, a strain lowered the structure's energy, so it came out mechanically unstable. These values are for it undistorted.", "Another structure of this formula, one built by analogy with a form of SrSi, in space group Pnma, lies 41 meV per atom below the crystal. That structure has a formation energy of −0.037 eV per atom and 18.9 Å³ per atom, and is listed with 8 atoms in its primitive cell. On its own mesh of k-points, that structure's gap is zero in r²SCAN.", "No moments survive from a start with parallel spins.", "Its electrons could fill whole bands, but these overlap the next by at least 1.55 eV."]}, "run_times": {"relaxation_and_ground_state": ["The learned potential PET-MAD, first guess at the structure, which DFT may not use (8 atoms): 15 s on 4 vCPUs (AMD EPYC).", "r²SCAN single point, 4 runs (8 atoms): from 6 s (216 k-points, light settings) to 20 s (216 k-points, spin-polarised, light settings) on 4 vCPUs, summing to 48 s.", "r²SCAN relaxation (8 atoms, 300 k-points, 7 steps): 8 s on 16 vCPUs (AMD EPYC).", "r²SCAN single point with band energies (8 atoms, 320 k-points, bands at 261 k-points): 7 s on 16 vCPUs (AMD EPYC).", "Together these used 8.2 vCPU-minutes."]}}